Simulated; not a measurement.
{"formula": "Ba2AlNpS6", "space_group": "Fm-3m", "property": "optical response and colour of a metal", "method": {"name": "r²SCAN", "program": "dft", "known_error": "In our tests on 21 metals, its reflectance near 633 nm missed the measured one by 4 percentage points in the median, but by 19 to 28 in copper, TiN and AuAl₂, and in an earlier test by 38 in VN."}, "notes": ["The spectrum is that of independent particles, without local fields or spin–orbit coupling. The free electrons' damping isn't calculated, but taken as 0.1 eV. The transitions between bands are smeared by 0.1 eV, and their lifetimes, which would smooth peaks and dips, are left out.", "A reflectance is a flat surface's at normal incidence, and the colour is that of its mirror reflection in daylight. They and ε are means over polarisations. The film is free-standing and has that mean ε, and the sunlight is AM1.5G. The sphere is far smaller than the wavelength, and a value for a range is a mean over photon energy.", "These are the figures of the magnetic order that is given, and can change much with that order. The plasma energy and colour can be far off if the moments are false. Correlation, which makes the electrons of a narrow f band heavier, is left out, so the real plasma energies are probably lower. r²SCAN misplaces the f levels of Np, so the transitions from or to them are unreliable.", "The lowest plasmon is taken as the first energy at which ε₁ rises through zero with an ε₂ under 2, or under 5 if that zero is sharp. The strongest peak of energy loss can lie far higher. Over 8 eV ε₁ often grazes zero, so the plasmon can be many eV wide, and another zero could have counted. Its energy hasn't been tested against measurement.", "The remaining notes are on the crystal's structure and ground state.", "A partly filled 5f shell has several states in r²SCAN, and a calculation can end in one that is up to 0.1 eV per atom above the lowest, with another gap and another ranking of the magnetic orders.", "The ground state's moments on neptunium are the spins alone, without the orbital moments that spin–orbit coupling brings. The real moments on neptunium, and their order, may be quite different, or they may vanish.", "r²SCAN puts the filled 5f levels of neptunium too high and the empty ones too low, which can close a gap, and then makes its magnetic order unreliable.", "r²SCAN can give a metal moments that are too large, or that the real one lacks, and can choose the wrong order."], "structure": {"cell": {"a": 9.92}, "sites": [["Ba", "8c", 0.25, 0.25, 0.25], ["Al", "4a", 0, 0, 0], ["Np", "4b", 0.5, 0.5, 0.5], ["S", "24e", 0.2411, 0, 0]], "relaxed_in": "r²SCAN", "starting_structure": "a calculated one from the Alexandria database"}, "values": {"unscreened_plasma_energy_of_free_electrons_eV": 1.38, "lowest_plasmon_eV": 13.04, "interband_onset_eV": null, "reflectance_percent": {"450 nm": 24, "550 nm": 24, "633 nm": 21, "650 nm": 21}, "permittivity_at_633_nm": {"ε1": 5.9, "ε2": 3.2}, "interband_ε2": {"0.5 eV": 20, "0.75 eV": 3.7, "1 eV": 2.2, "1.25 eV": 4.2, "1.5 eV": 2.7, "2 eV": 3.1, "3 eV": 3.8, "5 eV": 7.3}, "colour_CIELAB": {"L*": 56, "a*": -6, "b*": -1, "C*": 6}, "sunlight_absorbed_by_an_opaque_piece_percent": 76, "daylight_through_a_10_nm_film_percent": 65, "absorption_of_a_small_sphere_in_water_um2_per_um3": {"400 to 700 nm": 11, "700 to 1350 nm": 5.6}, "mean_interband_ε2_from_800_to_2500_nm": 4.5}, "ground_state": {"method": "r²SCAN", "program": "dft", "energy_above_hull_meV_per_atom": 126, "magnetic_order": "ferromagnetic"}, "notes_on_the_results": {"notes": ["The mean ε₁ first rises through zero at 0.19 eV, but with an ε₂ of 35 that is too damped to count as a plasmon. The lowest zero that is sharp, or has little loss, is the plasmon at 13.04 eV.", "Up to 8 eV, the mean ε₂ of the transitions between bands has local peaks of 4.3 at 1.2 eV, 5.3 at 2.6 eV and 7.6 at 5.2 eV. It is already over 1 at 0.3 eV, the lowest energy that is looked at, so no onset is given. A clear window, in which it stays under 1 just above the plasmon, is looked for only where the plasmon lies under 5 eV.", "Between 0.5 and 5 eV, a small sphere of it in water absorbs with its most prominent peak at 0.72 eV, where its cross-section for each volume is 17 μm² per μm³ and ε is −2.6 + 4.5i. By 5 eV that cross-section has risen further, to 28. The sphere's plasmon needs ε₁ near −3.5 and a small ε₂."]}, "run_times": {"this_property": ["r²SCAN single point with independent-particle optics (10 atoms, 8×8×8 k-mesh, 90 empty bands, k·p interpolation between the k-points, spin-polarised): 28 min on 4 vCPUs (Intel Xeon)."]}}